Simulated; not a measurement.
{"formula": "ScH2", "space_group": "Fm-3m", "property": "Bader charges", "method": {"name": "r²SCAN, with Bader's analysis of the density", "program": "our DFT code", "known_error": "In our tests on over 100 crystals, our DFT code's and VASP's mean charges of an element differed by 0.01 e in the median, and by about 0.3 e at most, in perchlorates, where our DFT code's match a calculation with all the electrons."}, "notes": ["A Bader charge is not an oxidation state: in a salt it's usually smaller, and in an alloy it also counts how the atoms share the space.", "Our own script averages the atoms' charges, and gives any maximum of the density on a bond between two like atoms of a non-metal or metalloid to those atoms.", "Electrons between the atoms, as in an electride, count as an atom's unless the density has a maximum there."], "values": {"mean_charges_e": {"Sc": 1.65, "H": -0.82}, "mean_basin_volumes_Å3": {"Sc": 10.7, "H": 8.2}}, "structure": {"cell": {"a": 4.763}, "sites": [["Sc", "4a", 0, 0, 0], ["H", "8c", 0.25, 0.25, 0.25]], "relaxed_in": "r²SCAN", "starting_structure": "a measured one from the Crystallography Open Database"}, "ground_state": {"method": "r²SCAN", "program": "our DFT code", "energy_above_hull_meV_per_atom": 0, "magnetic_order": "none"}, "run_times": {"this_property": ["Our DFT code, r²SCAN single point with Bader charges (3 atoms, 20×20×20 k-mesh): 2 s on 4 vCPUs (AMD EPYC)."]}}